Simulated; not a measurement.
{"formula": "CsPbBiTe3", "space_group": "P2_1/m", "property": "Bader charges", "method": {"name": "r²SCAN+rVV10, with Bader's analysis of the density", "program": "our DFT code", "known_error": "In our tests on over 100 crystals, our DFT code's and VASP's mean charges of an element differed by 0.01 e in the median, and by about 0.3 e at most, in perchlorates, where our DFT code's match a calculation with all the electrons."}, "notes": ["Sites are numbered by element in the order of the structure's list, and are given only where an element's atoms differ by 0.05 e or more.", "A Bader charge is not an oxidation state: in a salt it's usually smaller, and in an alloy it also counts how the atoms share the space.", "Our own script averages the atoms' charges, and gives any maximum of the density on a bond between two like atoms of a non-metal or metalloid to those atoms.", "The values leave out spin–orbit coupling.", "The remaining notes are on the crystal's structure and ground state.", "The ground state's two gaps alone don't show whether spin–orbit coupling has inverted the bands.", "Without spin–orbit coupling, the gap in r²SCAN+rVV10 of a compound of Pb, Bi or Po can be far wider than the real one, as it is in PbTe and Bi₂Te₃.", "With spin–orbit coupling a gap in r²SCAN+rVV10 is usually too narrow, unless the bands are inverted, so it needn't be nearer the real one than the gap without."], "structure": {"cell": {"a": 10.536, "b": 4.494, "c": 10.705, "beta": 106.11}, "sites": [["Cs", "2e", 0.1785, 0.25, 0.2116], ["Pb", "2e", 0.1267, 0.25, 0.5494], ["Bi", "2e", 0.6404, 0.25, 0.1495], ["Te", "2e", 0.1397, 0.25, 0.8318], ["Te", "2e", 0.5623, 0.25, 0.8534], ["Te", "2e", 0.6826, 0.25, 0.4603]], "relaxed_in": "r²SCAN+rVV10", "starting_structure": "a calculated one from the Alexandria database"}, "values": {"mean_charges_e": {"Cs": 0.77, "Pb": 0.48, "Bi": 0.87, "Te": -0.71}, "charges_of_unlike_sites_e": {"Te1": -0.79, "Te2": -0.67, "Te3": -0.65}, "mean_basin_volumes_Å3": {"Cs": 40.7, "Pb": 31.1, "Bi": 26.2, "Te": 48.3}}, "ground_state": {"method": "r²SCAN+rVV10", "program": "our DFT code", "energy_above_hull_meV_per_atom": 56, "magnetic_order": "none"}, "run_times": {"this_property": ["Our DFT code, r²SCAN+rVV10 single point with Bader charges (12 atoms, 84 k-points): 15 s on 16 vCPUs (Intel Xeon)."]}}